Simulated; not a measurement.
{"formula": "MgCdTe2", "space_group": "Pmn2_1", "property": "point defect", "of": {"defect": "Cd on Mg's site"}, "method": {"name": "r²SCAN+rVV10 supercell at one k-point, searched from several starting structures in PBEsol, corrected for its size, and set against HSE06's band edges", "program": "VASP 6.6.1, with our DFT code for the band edges and the permittivity, and pydefect 0.10.1 for the correction"}, "notes": ["Charges from +2 to −2 were calculated, in a supercell of 48 atoms whose images lie 10.9 Å apart. There, at one mean-value k-point, away from Γ, VASP relaxed 16 defect structures with PBEsol, and then, with r²SCAN+rVV10, the best at each charge that the defect held. A relaxation stops, often at its first step in the second functional, once it is predicted to gain under 4 meV more in the first or 8 meV in the second, and that gain is counted. One that runs out of steps may have up to 50 meV left. The size correction (after Kumagai and Oba) uses a static permittivity of 8.4 to 8.8 by axis.", "An electron that might trap itself beside it wasn't sought. Only the nearest neighbours are listed, so longer bonds may be left out.", "The remaining notes are on the crystal's structure and ground state.", "The gap in r²SCAN+rVV10 is typically 20 to 30% too narrow, by our tests.", "With spin–orbit coupling a gap in r²SCAN+rVV10 is usually too narrow, so it needn't be nearer the real one than the gap without."], "caution": "Some of these results are doubtful; see the notes after them.", "values": {"host_band_gap_eV": 2.35, "stable_charges": [0], "transition_levels": [], "formation_energy_with_fermi_level_at_valence_band_top_eV": {"+2": 0.89, "0": 0.01}, "formation_energy_with_fermi_level_in_mid_gap_eV": 0.01, "growth_for_these_energies": {"favours_the_defect": "most", "chemical_potentials_from_elements_at_0_K_eV": {"Cd": 0.0, "Mg": -1.02}, "in_equilibrium_with": ["solid CdTe from the Materials Project", "solid MgTe from the Materials Project"]}}, "structure": {"cell": {"a": 4.587, "b": 7.908, "c": 7.498}, "sites": [["Mg", "2a", 0, 0.0815, 0], ["Cd", "2a", 0, 0.4142, 0.4996], ["Te", "2a", 0, 0.0777, 0.372], ["Te", "2a", 0, 0.4134, 0.8768]], "relaxed_in": "r²SCAN+rVV10", "starting_structure": "a calculated one from the Alexandria database"}, "ground_state": {"method": "r²SCAN+rVV10", "program": "our DFT code", "energy_above_hull_meV_per_atom": 3, "magnetic_order": "none"}, "notes_on_the_results": {"notes": ["Aligned by the mean electrostatic potential, HSE06's valence-band top lies 0.25 eV below r²SCAN+rVV10's, and its conduction-band bottom 0.11 eV above r²SCAN+rVV10's, whose gap is 2.00 eV with the supercell's settings. These values leave out spin–orbit coupling, which narrows the ground state's gap by 0.22 eV. Unless it is said below, a deep level stays put while those edges move, so its depth changes by that edge's shift.", "The defect is neutral at every Fermi level, with no level in the gap. No positive state was found to be stable in the gap (though the crossing (+2/0) lies only 0.44 eV inside the valence band).", "At a charge of 0, it has 4 Te at 2.81 Å, where Mg had 4 Te at 2.79 Å.", "These energies put the crystal 3 meV per atom above its competing phases of other formulas, which is within the functional's error, so it is taken as level with them, which narrows the chemical potentials' range or fixes them.", "Another form of this crystal is 1 meV per atom lower, so this one may be unstable to a distortion that this supercell can't hold."], "on_the_method": {"known_error": "This sort of defect wasn't checked systematically, but donors' levels deeper than 0.1 eV were 0.4 eV from measured ones on average, and anion vacancies' 0.6 eV; formation energies were 0.5 eV off for Schottky and Frenkel pairs, nearly all in halides, and a like calculation of neutral oxygen vacancies was 0.8 eV off."}}, "run_times": {"this_property": ["Our DFT code, r²SCAN single point, 2 runs (8 atoms): 7 s (45 k-points) and 14 s (144 k-points) on 4 vCPUs (AMD EPYC).", "Our DFT code, r²SCAN single point with band energies, 2 runs (8 atoms, 45 k-points): 6 s (bands at 4 k-points) and 11 s (bands at 48 k-points) on 4 vCPUs (AMD EPYC).", "Our DFT code, HSE06 single point with band energies (8 atoms, 45 k-points, bands at 2 k-points): 65 s on 16 vCPUs (AMD EPYC).", "Our DFT code, r²SCAN single point with band energies (8 atoms, 72 k-points, bands at 4 k-points): 13 s on 4 vCPUs (AMD EPYC).", "Our DFT code, r²SCAN DFPT Γ-point phonons, permittivity and Born charges with their ground state (8 atoms, 54 k-points, further k-points of its own for the field's response): 58 s on 16 vCPUs (AMD EPYC).", "pydefect, finite-size charge corrections, 14 runs: 2 to 3 s each on 4 vCPUs (AMD EPYC), summing to 30 s.", "Its runs, timed or not, include those on the perfect crystal, and any on an element, but not those behind its hull of competing phases."]}}